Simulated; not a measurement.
{"material": "amorphous Al₂O₃ on monolayer MoSe₂", "family": "amorphous insulators on monolayer channels", "design": {"channel": "MoSe2", "host": "Al", "guest": null, "share": 0.5, "nitrogen": 0}, "what": "one periodic stack of amorphous Al₂O₃ and monolayer MoSe₂, with two interfaces", "formula": "Al58Mo12H8O91Se24", "method": "A stack is periodic, with one perfect trigonal prismatic sheet of 12 formula units between the two faces of a film of the insulator. The film was melted and quenched alone by the learned potential PET-MAD, with every mass set to 25 u, and four hydrogens on each face, which extra anions balance (two H₂O in an oxide). Restraints kept it within 21 Å, the anions apart, and each hydrogen on an anion near its face. That potential, with D3's dispersion, laid the sheet on the film and set the stack's height. Then r²SCAN+rVV10 relaxed its atoms for up to about eight steps at Γ, and r²SCAN at one other k-point lined up the sheet and the film's middle by the potentials at their atoms. The insulator's edges are medians over 6 cells of the glass alone, which PET-MAD quenched and r²SCAN relaxed. They are from PBE0 with 1/ε∞ of exact exchange, in one snapshot of PET-MAD's zero-point and 300 K vibrations. The sheet is cut from the 2H crystal, as r²SCAN+rVV10 relaxes that. Its edges are the free sheet's in HSE06, each moved as spin–orbit coupling moves r²SCAN's. The code is our DFT code, but for the crystal, the spin–orbit shifts and the glass's ε∞, which are VASP's.", "check_against_measurements": {"summary": "This method failed its check, against 20 barriers for holes by photoemission on MoS₂ and WS₂ of one or more layers. A change of insulator was 1.31 eV off (root mean square), where 0.5 was allowed and predicting no change gives 1.28. The values were 1.0 eV off, and the worst, one each of TiO₂ and ZnO, 2.5 eV. Three changes of channel on silica were 0.95 eV off, against 0.57. Six conduction edges by internal photoemission were from 0.4 eV too low to 1.4 eV too high. These figures are from before hydrogen was tethered to the anions in the melt. The channel's gap, which the barrier for electrons subtracts, is unchecked, as are the density, the permittivity and the bonds.", "properties": {}}, "caveats": ["The barriers rest on the dipoles of the film's faces, which the potential and the assumed amount of hydrogen set, and the standard errors leave that out. The potential feels no long-range field, and nothing keeps a film unpolarised. So a stack's barriers are for the film's middle, between faces whose own can differ by 2 eV. An insulator that is grown on a sheet may meet it quite differently, and its screening of the sheet's gap isn't included.", "A stack has a gap if r²SCAN gives it over 0.3 eV at its one k-point. The others are averaged in, and the mean is unsound if they are the majority.", "By our own rule, a cell is partly crystallised if its cations' strongest Bragg peak is over half a perfect crystal's. Glassy ones have 0.15 to 0.4 of it, and some lie between.", "The hybrid's gaps of these glasses can miss those of real films by about 2 eV either way. Silica's is 9.9 eV against a measured 8.9 (Afanas'ev and Stesmans, 2000).", "The quick quench leaves defects in some films, such as molecules of water, or silicon with under four anions."], "this_stack": {"electron_barrier_ev": 1.804, "hole_barrier_ev": 3.647, "r2scan_gap_at_one_k_point_ev": 2.001}, "mean_of_all_stacks": {"electron_barrier_ev": 1.674, "hole_barrier_ev": 3.777, "percent_with_a_gap": 100.0}, "partly_crystallised": false, "strongest_bragg_peak_of_the_cations": 0.185, "closest_pair_across_without_hydrogen": {"atoms": "Se–O", "angstrom": 3.09}, "hydrogens_on_no_anion": 0, "quench_ps": 13.8, "structure_from_learned_potential": {"lattice_angstrom": [[11.46, 0.0, 0.0], [-5.73, 9.924, 0.0], [0.0, 0.0, 27.833]], "sites_fractional": [["Mo", 0.1764, 0.6633, 0.0617], ["Se", 0.8442, 0.3315, 0.003], ["Se", 0.8436, 0.3308, 0.1212], ["Mo", 0.344, 0.9991, 0.0615], ["Se", 0.0105, 0.6646, 0.0029], ["Se", 0.0102, 0.6649, 0.1213], ["Mo", 0.178, 0.1653, 0.0616], ["Se", 0.8439, 0.8305, 0.002], ["Se", 0.8437, 0.8321, 0.121], ["Mo", 0.3442, 0.4981, 0.0618], ["Se", 0.0119, 0.1657, 0.002], ["Se", 0.0105, 0.1642, 0.1208], ["Mo", 0.5114, 0.8316, 0.0613], ["Se", 0.1775, 0.498, 0.0023], ["Se", 0.1773, 0.4977, 0.1213], ["Mo", 0.511, 0.3315, 0.0621], ["Se", 0.177, 0.9982, 0.0021], ["Se", 0.1777, 0.9988, 0.121], ["Mo", 0.6772, 0.6645, 0.0617], ["Se", 0.345, 0.3321, 0.0025], ["Se", 0.3439, 0.3317, 0.1212], ["Mo", 0.8448, 0.9984, 0.061], ["Se", 0.5106, 0.6643, 0.0021], ["Se", 0.5109, 0.6658, 0.1211], ["Mo", 0.6768, 0.1641, 0.0618], ["Se", 0.3432, 0.8309, 0.0022], ["Se", 0.3432, 0.8315, 0.1201], ["Mo", 0.8432, 0.498, 0.062], ["Se", 0.511, 0.1654, 0.0023], ["Se", 0.5106, 0.1643, 0.1213], ["Mo", 0.0106, 0.8317, 0.0617], ["Se", 0.677, 0.4977, 0.0026], ["Se", 0.6771, 0.4986, 0.1216], ["Mo", 0.0115, 0.3314, 0.0618], ["Se", 0.6775, 0.9985, 0.0019], ["Se", 0.6787, 0.9979, 0.1202], ["O", 0.9889, 0.4935, 0.6741], ["Al", 0.0756, 0.908, 0.5075], ["Al", 0.1333, 0.7238, 0.5742], ["Al", 0.564, 0.1641, 0.5733], ["Al", 0.8297, 0.5377, 0.2872], ["Al", 0.5749, 0.7713, 0.4687], ["O", 0.3623, 0.5896, 0.668], ["Al", 0.7047, 0.3416, 0.4825], ["O", 0.1505, 0.398, 0.6187], ["Al", 0.2381, 0.9869, 0.3231], ["O", 0.5748, 0.242, 0.7931], ["O", 0.8159, 0.6844, 0.284], ["Al", 0.8709, 0.1449, 0.5971], ["Al", 0.5782, 0.9426, 0.6393], ["O", 0.9003, 0.9512, 0.6911], ["Al", 0.3956, 0.8951, 0.5118], ["O", 0.4297, 0.5747, 0.4641], ["Al", 0.4006, 0.5501, 0.7257], ["O", 0.7506, 0.1737, 0.8315], ["O", 0.5385, 0.9302, 0.769], ["O", 0.8903, 0.4616, 0.4851], ["O", 0.6963, 0.4231, 0.4286], ["O", 0.7381, 0.9897, 0.614], ["O", 0.4955, 0.2248, 0.6932], ["Al", 0.5083, 0.3068, 0.422], ["Al", 0.6903, 0.6614, 0.5671], ["Al", 0.0794, 0.671, 0.6897], ["O", 0.746, 0.7004, 0.6818], ["O", 0.7072, 0.2744, 0.5411], ["O", 0.2732, 0.7303, 0.7994], ["O", 0.2909, 0.3218, 0.5137], ["Al", 0.3376, 0.73, 0.6561], ["O", 0.1822, 0.7064, 0.6323], ["O", 0.7017, 0.1957, 0.4532], ["O", 0.0066, 0.4039, 0.7606], ["O", 0.9798, 0.5752, 0.317], ["O", 0.7817, 0.9861, 0.7665], ["Al", 0.1068, 0.3298, 0.4125], ["O", 0.024, 0.6332, 0.7539], ["O", 0.5265, 0.4605, 0.3892], ["Al", 0.4841, 0.7066, 0.5582], ["Al", 0.2893, 0.4681, 0.5014], ["Al", 0.9153, 0.3246, 0.7011], ["O", 0.0401, 0.9403, 0.7535], ["O", 0.5696, 0.7392, 0.4001], ["O", 0.0442, 0.804, 0.6837], ["Al", 0.6553, 0.5849, 0.7281], ["O", 0.329, 0.9484, 0.2847], ["Al", 0.1018, 0.3212, 0.7586], ["Al", 0.8746, 0.8006, 0.3289], ["O", 0.3197, 0.5575, 0.556], ["O", 0.3218, 0.19, 0.4162], ["O", 0.8228, 0.4703, 0.8251], ["Al", 0.2585, 0.0122, 0.4373], ["O", 0.8404, 0.691, 0.3818], ["O", 0.811, 0.6891, 0.7658], ["O", 0.5548, 0.6719, 0.7534], ["O", 0.3208, 0.3331, 0.6345], ["Al", 0.887, 0.0511, 0.486], ["Al", 0.8571, 0.5643, 0.7724], ["O", 0.8576, 0.1437, 0.5322], ["O", 0.0551, 0.8844, 0.3392], ["O", 0.0121, 0.1192, 0.6078], ["O", 0.7774, 0.4142, 0.242], ["O", 0.8188, 0.9144, 0.35], ["Al", 0.0237, 0.442, 0.6179], ["O", 0.4739, 0.4463, 0.7165], ["Al", 0.1474, 0.5769, 0.7646], ["O", 0.2842, 0.8739, 0.5587], ["O", 0.2524, 0.4842, 0.7605], ["Al", 0.9088, 0.8039, 0.7165], ["O", 0.5805, 0.1721, 0.2806], ["O", 0.4109, 0.1693, 0.5705], ["O", 0.7109, 0.9616, 0.4698], ["Al", 0.7591, 0.8513, 0.6536], ["O", 0.2429, 0.6974, 0.716], ["O", 0.0516, 0.1759, 0.7875], ["O", 0.3157, 0.9808, 0.7354], ["O", 0.6351, 0.7346, 0.5224], ["Al", 0.9009, 0.5666, 0.5333], ["O", 0.8456, 0.6447, 0.9075], ["O", 0.2723, 0.9463, 0.3796], ["O", 0.7066, 0.3477, 0.8969], ["O", 0.0505, 0.6449, 0.414], ["O", 0.0349, 0.736, 0.5241], ["Al", 0.3817, 0.2878, 0.6858], ["Al", 0.4891, 0.9871, 0.2707], ["O", 0.5148, 0.2779, 0.4837], ["Al", 0.4425, 0.5513, 0.404], ["O", 0.0745, 0.8969, 0.442], ["O", 0.1391, 0.4376, 0.4676], ["Al", 0.9588, 0.0392, 0.7507], ["Al", 0.8617, 0.5128, 0.8869], ["O", 0.5231, 0.9443, 0.3897], ["Al", 0.3442, 0.4902, 0.6131], ["O", 0.2452, 0.0533, 0.4991], ["Al", 0.9638, 0.9611, 0.5811], ["Al", 0.5318, 0.2584, 0.3223], ["O", 0.5545, 0.0879, 0.6292], ["O", 0.9731, 0.1549, 0.4357], ["O", 0.0281, 0.4194, 0.3893], ["Al", 0.3626, 0.2234, 0.5161], ["O", 0.2801, 0.4039, 0.3882], ["O", 0.1024, 0.941, 0.5754], ["Al", 0.0182, 0.7751, 0.3968], ["O", 0.7539, 0.5616, 0.547], ["Al", 0.6426, 0.8984, 0.3628], ["O", 0.0069, 0.5126, 0.9033], ["O", 0.0334, 0.2576, 0.6988], ["Al", 0.7002, 0.2904, 0.8349], ["O", 0.7222, 0.4634, 0.7307], ["O", 0.7446, 0.2167, 0.7269], ["Al", 0.135, 0.2442, 0.6504], ["Al", 0.6399, 0.1204, 0.3975], ["O", 0.2678, 0.6903, 0.3677], ["O", 0.4496, 0.7817, 0.5041], ["O", 0.5319, 0.6006, 0.597], ["O", 0.4349, 0.8974, 0.6833], ["Al", 0.7066, 0.0908, 0.7781], ["Al", 0.7062, 0.5219, 0.3804], ["Al", 0.346, 0.8467, 0.3959], ["O", 0.3325, 0.905, 0.456], ["Al", 0.425, 0.0491, 0.6778], ["Al", 0.1716, 0.9837, 0.7085], ["Al", 0.2604, 0.2442, 0.3664], ["O", 0.2084, 0.1624, 0.6971], ["O", 0.4584, 0.7992, 0.6051], ["Al", 0.6307, 0.2875, 0.7355], ["O", 0.532, 0.954, 0.2156], ["Al", 0.3623, 0.8594, 0.7495], ["O", 0.3398, 0.1871, 0.322], ["Al", 0.093, 0.5826, 0.3587], ["O", 0.6249, 0.8557, 0.6835], ["O", 0.5468, 0.2015, 0.3798], ["O", 0.0115, 0.5446, 0.5727], ["O", 0.7625, 0.0903, 0.3693], ["O", 0.086, 0.1893, 0.3586], ["Al", 0.0233, 0.4955, 0.4467], ["Al", 0.9147, 0.0845, 0.375], ["Al", 0.7007, 0.1066, 0.5049], ["O", 0.6768, 0.4288, 0.3251], ["O", 0.5427, 0.0328, 0.5325], ["O", 0.2754, 0.012, 0.6491], ["O", 0.8816, 0.2788, 0.6297], ["Al", 0.6263, 0.8473, 0.746], ["O", 0.8172, 0.8137, 0.5979], ["O", 0.9536, 0.9638, 0.5158], ["O", 0.5731, 0.9008, 0.3029], ["Al", 0.2721, 0.0098, 0.5877], ["H", 0.4648, 0.9157, 0.1908], ["H", 0.5979, 0.867, 0.2752], ["H", 0.8324, 0.4236, 0.2147], ["H", 0.6579, 0.2402, 0.2611], ["H", 0.2896, 0.7437, 0.8332], ["H", 0.0144, 0.4356, 0.8945], ["H", 0.6903, 0.2894, 0.9239], ["H", 0.8949, 0.7336, 0.8944]]}, "structure_after_r2scan": {"lattice_angstrom": [[11.46, 0.0, 0.0], [-5.73, 9.924, 0.0], [0.0, 0.0, 27.833]], "sites_fractional": [["Mo", 0.1828, 0.6606, 0.0618], ["Se", 0.8512, 0.3286, 0.003], ["Se", 0.8513, 0.3287, 0.1217], ["Mo", 0.3508, 0.996, 0.0618], ["Se", 0.0175, 0.6626, 0.0025], ["Se", 0.0174, 0.662, 0.1221], ["Mo", 0.1847, 0.1624, 0.0621], ["Se", 0.8513, 0.8285, 0.0022], ["Se", 0.8512, 0.8293, 0.1218], ["Mo", 0.3513, 0.496, 0.0622], ["Se", 0.0187, 0.1626, 0.0021], ["Se", 0.0179, 0.1619, 0.1217], ["Mo", 0.5187, 0.8292, 0.0617], ["Se", 0.1846, 0.4951, 0.0021], ["Se", 0.1843, 0.4952, 0.1218], ["Mo", 0.518, 0.329, 0.0625], ["Se", 0.1839, 0.9955, 0.0023], ["Se", 0.1847, 0.9958, 0.1218], ["Mo", 0.6844, 0.6623, 0.0621], ["Se", 0.3518, 0.3293, 0.0026], ["Se", 0.3511, 0.3292, 0.122], ["Mo", 0.8519, 0.9958, 0.0617], ["Se", 0.518, 0.6621, 0.0022], ["Se", 0.5181, 0.6631, 0.1218], ["Mo", 0.6841, 0.1613, 0.0623], ["Se", 0.3504, 0.8284, 0.0022], ["Se", 0.3496, 0.8277, 0.1204], ["Mo", 0.8509, 0.4962, 0.0623], ["Se", 0.5181, 0.1628, 0.0025], ["Se", 0.5176, 0.1617, 0.122], ["Mo", 0.0179, 0.8289, 0.0623], ["Se", 0.6835, 0.4954, 0.0028], ["Se", 0.6843, 0.4962, 0.1222], ["Mo", 0.0186, 0.3288, 0.0621], ["Se", 0.685, 0.9959, 0.002], ["Se", 0.6862, 0.9953, 0.1213], ["O", 0.9875, 0.4936, 0.6738], ["Al", 0.0746, 0.9095, 0.5075], ["Al", 0.1322, 0.7241, 0.574], ["Al", 0.5631, 0.165, 0.5735], ["Al", 0.8274, 0.5385, 0.2873], ["Al", 0.5731, 0.7731, 0.4685], ["O", 0.3615, 0.5899, 0.6674], ["Al", 0.703, 0.3437, 0.4824], ["O", 0.1486, 0.3978, 0.6183], ["Al", 0.2361, 0.9884, 0.3233], ["O", 0.574, 0.2435, 0.7928], ["O", 0.8138, 0.6851, 0.2844], ["Al", 0.8689, 0.1453, 0.5969], ["Al", 0.5773, 0.9426, 0.6393], ["O", 0.8995, 0.9513, 0.691], ["Al", 0.3947, 0.8964, 0.5119], ["O", 0.4271, 0.5747, 0.4642], ["Al", 0.3995, 0.5503, 0.7253], ["O", 0.7473, 0.172, 0.8316], ["O", 0.5375, 0.9306, 0.7687], ["O", 0.889, 0.4628, 0.4847], ["O", 0.6945, 0.4252, 0.4285], ["O", 0.737, 0.9894, 0.6136], ["O", 0.4934, 0.2242, 0.6932], ["Al", 0.5067, 0.3088, 0.4219], ["Al", 0.6877, 0.6608, 0.5664], ["Al", 0.0782, 0.6709, 0.6895], ["O", 0.7444, 0.7002, 0.6816], ["O", 0.7056, 0.2748, 0.5407], ["O", 0.2715, 0.7299, 0.7992], ["O", 0.2891, 0.3227, 0.5142], ["Al", 0.3363, 0.7299, 0.6558], ["O", 0.1809, 0.7067, 0.632], ["O", 0.6995, 0.1976, 0.453], ["O", 0.005, 0.4031, 0.7605], ["O", 0.9775, 0.5774, 0.3175], ["O", 0.7808, 0.9862, 0.7665], ["Al", 0.1053, 0.3305, 0.4122], ["O", 0.0223, 0.6324, 0.7535], ["O", 0.5247, 0.4627, 0.3891], ["Al", 0.4823, 0.7069, 0.5578], ["Al", 0.287, 0.4686, 0.5016], ["Al", 0.914, 0.3248, 0.7009], ["O", 0.0385, 0.9395, 0.7535], ["O", 0.5667, 0.7411, 0.4002], ["O", 0.0427, 0.8035, 0.6836], ["Al", 0.6539, 0.5848, 0.728], ["O", 0.3283, 0.9499, 0.2857], ["Al", 0.1007, 0.3208, 0.7583], ["Al", 0.873, 0.8023, 0.3289], ["O", 0.3172, 0.5587, 0.5558], ["O", 0.32, 0.1921, 0.4162], ["O", 0.8215, 0.4702, 0.8248], ["Al", 0.2577, 0.0146, 0.4374], ["O", 0.8388, 0.6933, 0.3823], ["O", 0.8094, 0.689, 0.7656], ["O", 0.5537, 0.6718, 0.7529], ["O", 0.3187, 0.3327, 0.6344], ["Al", 0.884, 0.0513, 0.486], ["Al", 0.8558, 0.5644, 0.7722], ["O", 0.8557, 0.1446, 0.532], ["O", 0.0536, 0.8854, 0.3392], ["O", 0.0101, 0.1195, 0.6073], ["O", 0.7766, 0.4136, 0.2427], ["O", 0.8175, 0.916, 0.3506], ["Al", 0.0218, 0.4417, 0.6176], ["O", 0.4725, 0.4461, 0.7159], ["Al", 0.1457, 0.5763, 0.7645], ["O", 0.2821, 0.8748, 0.5585], ["O", 0.2511, 0.484, 0.7599], ["Al", 0.907, 0.8035, 0.7164], ["O", 0.5795, 0.1728, 0.2809], ["O", 0.4096, 0.1696, 0.5705], ["O", 0.7083, 0.9628, 0.4696], ["Al", 0.7581, 0.8515, 0.6535], ["O", 0.2414, 0.6972, 0.7157], ["O", 0.0506, 0.1756, 0.7873], ["O", 0.3137, 0.9797, 0.7353], ["O", 0.6333, 0.7355, 0.522], ["Al", 0.8996, 0.5672, 0.533], ["O", 0.8421, 0.6429, 0.9073], ["O", 0.2705, 0.9486, 0.3798], ["O", 0.7069, 0.3472, 0.8966], ["O", 0.0489, 0.6463, 0.4142], ["O", 0.0334, 0.7373, 0.5244], ["Al", 0.3795, 0.2871, 0.6857], ["Al", 0.4878, 0.9875, 0.271], ["O", 0.5129, 0.2794, 0.4836], ["Al", 0.4407, 0.5533, 0.4041], ["O", 0.0739, 0.8978, 0.4421], ["O", 0.1373, 0.4386, 0.4676], ["Al", 0.9576, 0.0385, 0.7509], ["Al", 0.8603, 0.5124, 0.8868], ["O", 0.5217, 0.9475, 0.3892], ["Al", 0.3415, 0.4896, 0.6126], ["O", 0.244, 0.0554, 0.499], ["Al", 0.961, 0.961, 0.5808], ["Al", 0.5296, 0.2594, 0.3221], ["O", 0.553, 0.0877, 0.6291], ["O", 0.9706, 0.156, 0.4358], ["O", 0.0274, 0.4214, 0.3892], ["Al", 0.3617, 0.225, 0.5164], ["O", 0.2786, 0.406, 0.3881], ["O", 0.1012, 0.9435, 0.5751], ["Al", 0.0168, 0.7767, 0.3967], ["O", 0.7511, 0.5607, 0.5457], ["Al", 0.6414, 0.9006, 0.363], ["O", 0.0065, 0.5143, 0.9032], ["O", 0.0324, 0.2582, 0.6984], ["Al", 0.699, 0.2906, 0.8349], ["O", 0.7211, 0.4637, 0.7302], ["O", 0.743, 0.2164, 0.7269], ["Al", 0.1332, 0.2442, 0.65], ["Al", 0.6388, 0.123, 0.3972], ["O", 0.2665, 0.6929, 0.3677], ["O", 0.4467, 0.7818, 0.5038], ["O", 0.5287, 0.5981, 0.5959], ["O", 0.4332, 0.8968, 0.6831], ["Al", 0.705, 0.0902, 0.7782], ["Al", 0.7044, 0.5237, 0.3803], ["Al", 0.3449, 0.8497, 0.3959], ["O", 0.3326, 0.908, 0.456], ["Al", 0.4232, 0.0483, 0.6779], ["Al", 0.1699, 0.9832, 0.7085], ["Al", 0.2597, 0.2469, 0.3662], ["O", 0.2063, 0.1615, 0.6968], ["O", 0.4576, 0.7994, 0.6048], ["Al", 0.6291, 0.2879, 0.7353], ["O", 0.5294, 0.9523, 0.2163], ["Al", 0.3609, 0.8587, 0.7496], ["O", 0.3384, 0.1893, 0.3221], ["Al", 0.0918, 0.5845, 0.3587], ["O", 0.6248, 0.8569, 0.6836], ["O", 0.5452, 0.2037, 0.3797], ["O", 0.0107, 0.5449, 0.5722], ["O", 0.7615, 0.0926, 0.3693], ["O", 0.0848, 0.1919, 0.359], ["Al", 0.0227, 0.4969, 0.4466], ["Al", 0.913, 0.0863, 0.375], ["Al", 0.6996, 0.1101, 0.5049], ["O", 0.674, 0.4301, 0.3252], ["O", 0.5416, 0.0338, 0.5326], ["O", 0.2737, 0.0112, 0.6491], ["O", 0.8796, 0.2788, 0.6297], ["Al", 0.6255, 0.8474, 0.746], ["O", 0.815, 0.8127, 0.5976], ["O", 0.951, 0.9636, 0.5154], ["O", 0.572, 0.9014, 0.3031], ["Al", 0.2705, 0.0104, 0.5878], ["H", 0.4629, 0.9155, 0.1912], ["H", 0.5987, 0.8699, 0.2752], ["H", 0.8285, 0.4229, 0.2144], ["H", 0.6574, 0.2404, 0.2615], ["H", 0.2866, 0.7435, 0.8331], ["H", 0.0137, 0.4356, 0.897], ["H", 0.6879, 0.2896, 0.9241], ["H", 0.8843, 0.731, 0.8934]]}, "definitions": "The barrier for holes is the channel's valence edge less the insulator's, and that for electrons is the insulator's conduction edge less the channel's. By our own rule, the glass's valence edge passes over one filled level for every 20 anions, which in oxides usually puts it 0.2 to 0.7 eV under the highest, and with nitrogen can put it further. Its conduction edge passes over up to as many empty levels that are spread over fewer than ten atoms.", "run_times": ["r²SCAN and HSE06 on the channel in our DFT code, 2 runs (3 to 12 atoms): 10 to 58 s each on 16 vCPUs (AMD EPYC).", "melt, quench and vibrations of the glass with PET-MAD, 6 runs (125 atoms): 1,840 to 2,189 s each on 4 vCPUs (Intel Xeon).", "r²SCAN relaxation of the glass in our DFT code, 6 runs (125 atoms): 111 to 282 s each on 16 vCPUs (AMD EPYC, Intel Xeon).", "levels of the glass in our DFT code, once with HSE06 and twice with dielectric-dependent PBE0, 6 runs (125 atoms): 141 to 354 s each on 16 vCPUs (AMD EPYC, Intel Xeon).", "melt and quench of the film with PET-MAD, 16 runs (157 atoms): 1,715 to 5,771 s each on 4 vCPUs (AMD EPYC).", "relaxation of the sheet on the film with PET-MAD and D3, 16 runs (193 atoms): 701 to 1,358 s each on 4 vCPUs (AMD EPYC).", "r²SCAN+rVV10 relaxation of the stack in our DFT code, 16 runs (193 atoms): 76 to 397 s each on 16 vCPUs (AMD EPYC, Intel Xeon)."]}